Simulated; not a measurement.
{"formula": "La6Si2PBr3", "space_group": "C2/m", "property": "optical response and colour of a metal", "method": {"name": "r²SCAN+rVV10", "program": "dft", "known_error": "In our tests on 21 metals, its reflectance near 633 nm missed the measured one by 4 percentage points in the median, but by 19 to 28 in copper, TiN and AuAl₂, and in an earlier test by 38 in VN."}, "notes": ["The spectrum is that of independent particles, without local fields or spin–orbit coupling. The free electrons' damping isn't calculated, but taken as 0.1 eV. The transitions between bands are smeared by 0.1 eV, and their lifetimes, which would smooth peaks and dips, are left out.", "A reflectance is a flat surface's at normal incidence, and the colour is that of its mirror reflection in daylight. They and ε are means over polarisations. The film is free-standing and has that mean ε, and the sunlight is AM1.5G. The sphere is far smaller than the wavelength, and a value for a range is a mean over photon energy. The dip is the lowest clear local minimum from 390 to 750 nm, and its place is only rough.", "r²SCAN+rVV10 misplaces the f levels of La, so the transitions from or to them are unreliable.", "The lowest plasmon is taken as the first energy at which ε₁ rises through zero with an ε₂ under 2, or under 5 if that zero is sharp. The strongest peak of energy loss can lie far higher. Over 8 eV ε₁ often grazes zero, so the plasmon can be many eV wide, and another zero could have counted. Its energy hasn't been tested against measurement."], "values": {"unscreened_plasma_energy_of_free_electrons_eV": 3.39, "least_unscreened_plasma_energy_over_polarisations_eV": 2.43, "polarisation_of_plasmon_and_onset": "in the direction in which the crystal conducts best", "lowest_plasmon_eV": 10.34, "interband_onset_eV": null, "reflectance_percent": {"450 nm": 30, "550 nm": 24, "633 nm": 23, "650 nm": 23}, "permittivity_at_633_nm": {"ε1": 3.8, "ε2": 4.9}, "dip_in_reflectance": {"wavelength_nm": 710, "reflectance_percent": 23}, "interband_ε2": {"0.5 eV": 8.6, "0.75 eV": 6.1, "1 eV": 12, "1.25 eV": 5.8, "1.5 eV": 4.8, "2 eV": 4.8, "3 eV": 9.2, "5 eV": 4.8}, "colour_CIELAB": {"L*": 57, "a*": 2, "b*": -8, "C*": 8}, "sunlight_absorbed_by_an_opaque_piece_percent": 60, "daylight_through_a_10_nm_film_percent": 59, "width_of_hyperbolic_range_eV": 0.21, "absorption_of_a_small_sphere_in_water_um2_per_um3": {"400 to 700 nm": 14, "700 to 1350 nm": 17}, "mean_interband_ε2_from_800_to_2500_nm": 7.3}, "structure": {"cell": {"a": 7.48, "b": 12.957, "c": 7.758, "beta": 108.76}, "sites": [["La", "4i", 0.2588, 0, 0.7848], ["La", "8j", 0.2369, 0.1655, 0.2148], ["Si", "4g", 0, 0.3335, 0], ["P", "2a", 0, 0, 0], ["Br", "2d", 0, 0.5, 0.5], ["Br", "4h", 0, 0.1684, 0.5]], "relaxed_in": "r²SCAN+rVV10", "starting_structure": "a calculated one from the Alexandria database"}, "ground_state": {"method": "r²SCAN+rVV10", "program": "dft", "energy_above_hull_meV_per_atom": 0, "magnetic_order": "none"}, "notes_on_the_results": {"notes": ["The free electrons' plasma energy is 3.39 eV (3.8 along a, 3.8 along b and 2.4 perpendicular to the ab plane). The plasmon is given for light polarised in the direction in which the crystal conducts best. That polarisation's ε₁ first rises through zero at 1.50 eV, but with an ε₂ of 4.7 that is too damped to count as a plasmon. With such a loss a zero counts only if its width is under a fifth of its energy, and this one's width is more than that energy. The lowest zero that is sharp, or has little loss, is the plasmon at 10.34 eV.", "Up to 8 eV, the mean ε₂ of the transitions between bands has local peaks of 12 at 1.0 eV, 9.2 at 3.1 eV and 6.6 at 4.6 eV. For light polarised in the direction in which the crystal conducts best, the ε₂ of the transitions between bands is already over 1 at 0.3 eV, the lowest energy that is looked at, so no onset is given. A clear window, in which it stays under 1 just above the plasmon, is looked for only where the plasmon lies under 5 eV.", "At 633 nm, depending on the polarisation, the reflectance runs from 22 to 26%, a contrast of 5 points by the unrounded values.", "Between 0.5 and 5 eV, a small sphere of it in water absorbs with its most prominent peak at 1.26 eV, where its cross-section for each volume is 29 μm² per μm³ and ε is −3.4 + 3.6i for the polarisation that absorbs most. By 5 eV that cross-section has risen further, to 67. The sphere's plasmon needs ε₁ near −3.5 and a small ε₂.", "From 0.63 eV to 0.84 eV the crystal is hyperbolic: ε₁ is negative for one polarisation and positive for another, and in both larger in size than ε₂. The loss matters least at 0.72 eV, where ε is −30 + 8.2i along b and 14 + 9.6i perpendicular to the ab plane. Its lower end is set by the positive ε₁, and just beyond it ε is 6.5 + 6.6i perpendicular to the ab plane. Its upper end is set by the positive ε₁, and just beyond it ε is 18 + 19i perpendicular to the ab plane."]}, "run_times": {"this_property": ["r²SCAN+rVV10 single point with independent-particle optics (12 atoms, 192 k-points, 48-point k-mesh for the optics, 221 bands, k·p interpolation between the k-points): 1.7 min on 16 vCPUs (Intel Xeon)."]}}